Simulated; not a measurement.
{"formula": "ScCu6Al", "space_group": "Pm-3", "property": "electric field gradients and quadrupole couplings", "method": {"name": "r²SCAN", "program": "dft", "known_error": "In our tests on 74 crystals, 83 quadrupole couplings of various elements lay typically 10% from the measured ones, and within 25% four times in five, though small ones can be far off."}, "notes": ["The gradients are for atoms at rest. Vzz is the tensor's principal value of largest size. A coupling is the size of eQVzz/h, for the isotope's tabulated quadrupole moment Q (Stone, IAEA, INDC(NDS)-0833, 2021)."], "structure": {"cell": {"a": 4.71}, "sites": [["Sc", "1a", 0, 0, 0], ["Cu", "6f", 0.2548, 0, 0.5], ["Al", "1b", 0.5, 0.5, 0.5]], "relaxed_in": "r²SCAN", "starting_structure": "a calculated one from the Alexandria database"}, "values": {"sites": {"Sc": {"Vzz_1e21_V_per_m2": 0.0}, "Cu": {"Vzz_1e21_V_per_m2": -4.88, "asymmetry": 0.79, "Vzz_axis": "along ⟨100⟩ (towards a neighbouring Cu)", "isotope": "63Cu", "quadrupole_coupling_size_MHz": 26.0, "highest_NQR_line_MHz": 14.3}, "Al": {"Vzz_1e21_V_per_m2": 0.0}}}, "ground_state": {"method": "r²SCAN", "program": "dft", "energy_above_hull_meV_per_atom": 106, "magnetic_order": "none"}, "notes_on_the_results": {"notes": ["By Löwdin's projections, Cu's d orbitals hold 9.73 electrons, and dxy + dx²−y² − (dxz + dyz)/2 − dz² is 0.00, with z along the axis of Vzz. These counts move charge from anions to cations, so they compare only between sites with like neighbours, and to about 0.03 electron. A positive imbalance makes Vzz more positive, but uneven p orbitals, which aren't counted, often outweigh it."]}, "run_times": {"this_property": ["r²SCAN single point with electric field gradients (8 atoms, 4,000 k-points): 8 s on 16 vCPUs (AMD EPYC).", "r²SCAN single point with electric field gradients (8 atoms, 2,000 k-points): 21 s on 4 vCPUs (Intel Xeon).", "r²SCAN single point (8 atoms, 864 k-points): 15 s on 4 vCPUs (Intel Xeon).", "Together these used 4.5 vCPU-minutes."]}}